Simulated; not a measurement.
{"material": "amorphous Ta₄₈W₂₆Ge₁₇Ti₉ oxide", "nominal_atomic_percent": {"Ge": 4.86, "O": 71.43, "Ta": 13.71, "Ti": 2.57, "W": 7.43}, "how_its_cells_were_made": "The learned potential PET-MAD-S 1.6 cooled 6 melts of about 102 atoms (starting temperature 3900 to 4400 K) at 86 to 96 K/ps, with its pressure corrected to DFT's, to 45% of their starting temperature, and then to 300 K in a few ps. VASP, in r²SCAN+rVV10 without spin, then relaxed each glass's atoms and volume at 0 K. Springs kept the hot anions from pairing. So fast a quench leaves more disorder than a real glass has, and the composition may really crystallise or unmix.", "cell": "Number 6 of 6. One cell's values scatter about the glass's.", "atoms_in_the_cell": {"Ge": 5, "O": 73, "Ta": 14, "Ti": 2, "W": 8}, "structure": {"method": "A learned potential's quench, last relaxed in r²SCAN+rVV10 by our DFT code.", "cubic_cell_side_angstrom": 11.557, "positions_angstrom": {"Ge": [[5.07, 2.87, 10.48], [10.12, 2.42, 6.02], [3.83, 11.07, 1.24], [0.94, 1.17, 7.89], [6.02, 7.16, 2.3]], "O": [[5.86, 5.42, 2.66], [4.15, 5.75, 4.9], [3.55, 2.03, 9.73], [5.32, 2.77, 2.92], [1.61, 2.97, 0.08], [0.91, 9.66, 11.14], [2.49, 10.26, 1.95], [7.84, 8.36, 9.03], [6.13, 5.94, 9.82], [0.78, 2.56, 8.96], [8.59, 10.39, 2.32], [7.25, 8.18, 2.87], [1.33, 5.29, 9.93], [8.32, 4.26, 2.81], [3.96, 8.77, 7.59], [1.92, 6.47, 3.56], [7.02, 11.48, 9.11], [9.78, 10.61, 4.91], [3.69, 1.26, 1.5], [2.48, 1.32, 7.1], [3.65, 7.26, 10.11], [7.3, 1.92, 1.36], [5.61, 1.26, 11.05], [4.53, 3.32, 6.22], [8.23, 2.15, 9.69], [1.55, 8.47, 8.72], [5.96, 9.71, 10.39], [5.96, 1.36, 6.88], [3.19, 4.11, 3.06], [7.45, 6.11, 7.3], [9.8, 10.17, 9.79], [9.75, 1.2, 1.78], [4.45, 7.58, 2.98], [3.44, 1.36, 4.42], [5.8, 3.97, 0.25], [7.74, 0.64, 3.51], [0.77, 11.27, 8.82], [1.84, 4.35, 5.75], [8.59, 3.81, 0.38], [3.57, 5.9, 1.19], [10.79, 9.38, 7.48], [4.34, 6.12, 7.76], [10.02, 1.69, 4.43], [5.5, 10.81, 1.79], [3.9, 4.34, 10.46], [10.95, 5.76, 2.77], [0.66, 0.3, 0.82], [8.17, 8.91, 6.38], [9.04, 5.73, 9.6], [8.64, 0.02, 7.3], [10.73, 5.22, 0.05], [9.93, 8.19, 3.48], [5.81, 2.77, 8.84], [11.13, 5.36, 8.05], [8.62, 2.56, 6.88], [8.95, 6.55, 1.41], [0.91, 8.57, 2.56], [11.18, 1.24, 6.77], [8.06, 8.85, 0.16], [4.4, 0.07, 8.29], [3.62, 10.82, 11.09], [10.85, 3.44, 1.95], [1.45, 2.06, 2.7], [11.47, 6.94, 5.46], [3.04, 3.75, 8.1], [10.55, 9.19, 1.08], [11.19, 10.91, 2.86], [10.61, 2.05, 11.15], [10.97, 7.72, 9.98], [5.87, 7.13, 0.56], [2.01, 6.4, 7.12], [8.07, 11.54, 0.01], [10.74, 4.02, 5.74]], "Ta": [[0.37, 5.37, 6.38], [0.06, 9.59, 9.38], [5.07, 11.32, 9.96], [7.43, 1.5, 7.98], [8.79, 1.92, 11.44], [4.19, 1.99, 7.65], [2.09, 3.55, 9.89], [11.0, 5.92, 9.91], [4.62, 6.05, 11.18], [11.53, 7.3, 3.58], [8.89, 8.44, 1.83], [3.54, 4.87, 6.55], [7.91, 9.99, 10.25], [6.59, 3.65, 2.01]], "Ti": [[7.15, 0.05, 1.85], [0.33, 2.1, 1.03]], "W": [[3.53, 5.95, 3.17], [7.58, 6.56, 8.93], [9.37, 10.1, 6.57], [9.61, 0.27, 3.32], [3.22, 2.23, 2.99], [9.69, 4.78, 1.64], [3.09, 7.51, 8.31], [0.62, 10.08, 1.38]]}}, "density": {"method": "The volume that VASP's r²SCAN+rVV10 gave after the learned potential's quench.", "known_error": "It was 4% from the measured density (root mean square) in 45 oxide glasses and dense films.", "g_per_cm3": 6.06}, "thermal_conductivity": {"method": "Calculated by the harmonic theory of Allen and Feldman, in r²SCAN+rVV10 without spin, by our plane-wave PAW DFT code. That relaxed the cell's atoms again at its volume, to 0.003 eV/Å, and found its force constants by perturbation theory, at 500 eV and Γ. They were interpolated to 4×4×4 wavevectors, with the long-ranged forces of the Born charges. A mode's diffusivity sums its couplings to the others by the heat flux, and we gave that sum's delta function a Gaussian's standard deviation of 1.1 meV, which is four spacings of the lower half of the modes. The modes have Bose–Einstein statistics, and the structure is frozen at every temperature. Anharmonicity, the long free paths of sound waves, any electrons' heat and a film's interfaces are left out.", "known_error": "It usually reads low, and it failed its check on films. For about 55 bulk oxide glasses at room temperature, it gave a median 0.8 of the measured value, and 0.65 to 1.1 for eight in ten. About a quarter of those were measured as diffusivities, which we multiplied by our own heat capacities. For 19 oxide and nitride films the median was 0.8 too, but that range was 0.5 to 1.6, and it predicted the changes between one laboratory's films no better than assuming none. In–Zn and In–Ga–Zn oxides read 0.45 to 0.75, and no oxide of Hf or Zr could be checked. Other temperatures are nearly unchecked, and the cold values can be much lower still, as Si₃N₄'s was at 100 K.", "at_300_k_w_per_m_k": 0.552, "along_x_y_and_z_at_300_k_w_per_m_k": [0.606, 0.564, 0.485], "by_temperature_w_per_m_k": {"100 K": 0.303, "150 K": 0.398, "200 K": 0.465, "250 K": 0.514, "300 K": 0.552, "400 K": 0.602, "500 K": 0.632, "600 K": 0.65}}, "dielectric_response": {"method": "Perturbation theory in r²SCAN+rVV10 by our DFT code, on a shifted 2×2×2 mesh, with the ions' part from the harmonic modes at Γ. One soft mode can dominate that part in a cell.", "known_error": "These weren't themselves checked against measurements. In 356 oxide cells both constants were a median 2% above those of a method in VASP, whose static constant erred by about 25% against measured oxides. That one was 1.6 to 1.8 times too high for five of nine films with much La or Zr, and only 0.4 to 0.6 of the four highest measured constants, those of Nb₂O₅, SrTa₂O₆, LaLuO₃ and a bismuth borate.", "electronic_dielectric_constant": 3.87, "static_dielectric_constant": 19.4, "mean_born_charges_e": {"Ge": 3.9, "O": -2.28, "Ta": 6.16, "Ti": 5.09, "W": 6.28}}, "run_times": ["r²SCAN+rVV10 relaxation, perturbation theory with a field and Allen–Feldman sums in our DFT code (102 atoms): 698 s on 16 vCPUs (AMD EPYC)."]}